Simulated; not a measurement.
{"formula": "CaS", "space_group": "Fm-3m", "property": "orbital make-up of the electronic states", "method": {"name": "r²SCAN, with Löwdin's projections of the states", "program": "our DFT code", "known_error": "In our tests on 61 crystals, our DFT code and VASP agreed within 0.05 eV on a centre and 1 point on a share nine times in ten, but another choice of orbitals often changes a share by 10 to 60% of itself, and typically moves a centre by 0.1 eV, or by 0.3 for an early metal's d and 0.7 for a metal's p."}, "notes": ["Our DFT code projects the states on free atoms' orbitals, made orthogonal by Löwdin's method, and our own script averages over energy, so counts and shares are approximate.", "A shell's centre is the mean energy of the middle 80% of its filled states, over all its element's atoms, and its marks are the means around their 10% and 90% points. Its count includes its share of the bonds, so a formally empty shell has one too.", "Energies are from the valence-band top, and states are counted down to −17 eV. A shell may have gaps between its marks, so its centre is a mean and needn't be a level. Weight in a distant band can pull a mark far out, and the centre too.", "The shares of the highest filled and the lowest empty state are means over any states that are degenerate with them. Those within 0.3 eV can differ, since a flatter band nearby can outweigh that state.", "The rest of the states lies in shells that aren't named, such as most elements' outer s, or in no orbital, as between the atoms. Most metals' empty p shells aren't projected on, so their neighbours' counts and shares take in part of that weight.", "The empty d shell of Ca is projected on for the shares, and not for the counts.", "The d shell of Ca is wide enough to take in part of the neighbours' states, so its weight in the filled states can be too high.", "The remaining notes are on the crystal's structure and ground state.", "The gap in r²SCAN is typically 20 to 30% too narrow, by our tests."], "structure": {"cell": {"a": 5.696}, "sites": [["Ca", "4a", 0, 0, 0], ["S", "4b", 0.5, 0.5, 0.5]], "relaxed_in": "r²SCAN", "starting_structure": "a measured one from the Crystallography Open Database"}, "values": {"filled_shells": {"S 3p": {"electrons_per_atom": 5.4, "centre_eV": -1.42, "lower_mark_eV": -2.5, "upper_mark_eV": -0.7}}, "shares_within_0.3_eV_of_the_valence_band_top_percent": {"S 3p": 95, "Ca 3d": 4, "the rest": 1}, "shares_within_0.3_eV_of_the_conduction_band_bottom_percent": {"Ca 3d": 92, "S 3p": 2, "the rest": 6}, "shares_of_the_highest_filled_state_percent": {"S 3p": 99, "the rest": 1}, "shares_of_the_lowest_empty_state_percent": {"Ca 3d": 94, "the rest": 6}}, "ground_state": {"method": "r²SCAN", "program": "our DFT code", "energy_above_hull_meV_per_atom": 0, "magnetic_order": "none"}, "run_times": {"this_property": ["Our DFT code, r²SCAN single point with density of states, 2 runs (2 atoms, 8×8×8 k-mesh, 17×17×17 k-mesh for the density of states): 4 s each on 4 vCPUs.", "Of these, the runs added for the analysis of the shells used 16 vCPU-seconds.", "Of these, the runs added for the analysis of the band edges used 16 vCPU-seconds."]}}